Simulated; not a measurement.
{"material": "amorphous SiO₂/largely crystalline HfO₂ with an oxide layer of 75% Nb and 25% Mg", "family": "dipole layers between amorphous silica and largely crystalline hafnia", "design": {"dopant": "Mg", "codopant": "Nb", "share": 75}, "added_cations_1e14_per_cm2": {"Mg": 1.81, "Nb": 5.44}, "method": "Learned potentials made this structure. NEP89 quenched the two films, and PET-MAD relaxed them, and then, with every mass set to 25 u, melted the middle of the stack at 5000 K, held it at 3200 K for 4.5 ps, cooled it to 1400 K in 9 ps and then to 100 K, and relaxed it. r²SCAN at 500 eV (PAW, Γ point, dipole correction) then relaxed it for up to 12 steps, towards 0.12 eV/Å. Atoms tagged 0 stayed where the potentials put them, and those tagged 2 moved as one body. The undoped stacks' and crystalline oxides' values were calculated beforehand in the DFT code, with the same PAW files. A threshold shift is the vacuum step of a blank, which is the same stack with a layer of HfO₂, less this stack's.", "check_against_measurements": "This method missed its check: for six elements, differences between mean shifts were 0.32 V off, where 0.25 was allowed and predicting no change gives 0.44. That supports a large change's direction, and not its size. The other quantities are unchecked. No measured shift was compared for Nb.", "limits": "There is no silicon channel, gate metal or fixed charge, and the layer was put at the interface by hand. The potentials have no explicit long-range electrostatics. PET-MAD's energies favour large dipoles more than r²SCAN's do, so it probably exaggerates differences between layers. The slab's free faces can set its gap. The melt's height is fixed by an assumed volume for each oxide, which the added thickness mostly repeats.", "note": "This is one small glass. Its step scatters from glass to glass by 0.6 to 1.2 V, depending on the layer, so only the mean of many is a prediction. A state's shares are as the DFT code divides it among the atoms, and another division would give other shares.", "zero_of_the_shifts": "The blank only adds HfO₂ to HfO₂, which should shift nothing, yet its vacuum step lies 0.26 ± 0.05 V from that of the stack with no layer, for an unknown cause. So the zero of these shifts is unsure by about that much, and those from the blank were mostly more negative than the measured ones. This layer's mean shift is negative from the blank and positive from the stack with no layer, so the calculation doesn't show which way it moves a threshold.", "threshold_shift_of_all_cells_V": {"mean": -0.23, "standard_error": 0.07, "cells": 128, "mean_from_the_stack_with_no_layer": 0.035}, "r2SCAN": {"vacuum_step_hafnia_less_silica_eV": -2.488, "slab_gap_eV": 2.299, "highest_filled_state_shares": {"O": 0.95, "Si": 0.03, "Hf": 0.0, "Nb": 0.0, "Mg": 0.01}, "lowest_empty_state_shares": {"O": 0.32, "Si": 0.0, "Hf": 0.08, "Nb": 0.6, "Mg": 0.0}, "threshold_shift_V": 0.866, "largest_force_left_eV_per_angstrom": 0.066, "dopants": {"Mg": {"effective_coordination_number": 3.27, "oxygen_bond_angstrom": 1.989, "share_of_its_oxygens_on_Si": 0.14, "share_of_its_oxygens_on_Hf": 0.43}, "Nb": {"effective_coordination_number": 4.73, "oxygen_bond_angstrom": 1.931, "share_of_its_oxygens_on_Si": 0.12, "share_of_its_oxygens_on_Hf": 0.73}}, "Si_O_Si_bridges": 45, "oxygens_on_one_Si": 6, "O_O_bonds": 0}, "structure_from_the_learned_potentials": {"cell_angstrom": [10.5, 10.5, 29.0], "elements": "O Si O Si O O O Si Si Si Si O O O O O O O Si O O O O O O O O Si Si O O O Si Si Si Si O O O O O Si O Si Si O O Si O O O Si Si Si O O Si O O O O O O O O O O Si Si O O Si O O O O Hf O Hf O Hf O O O O O O O Hf O O O O Hf O Hf Hf Hf Hf Hf O O O O O O O O Hf Hf O O O O O O O O Hf Hf O O Hf O Hf O O Hf O Hf O Hf O O Hf O Hf O Hf Hf O Hf O O Nb O Nb Nb O Nb O Mg O O O O Nb O Mg O O O O O O Nb O O O", "tags": "1110001101110111100011001101110100101100111100011110000000010000010000011221121111111212211212212211222212111121112221121222222221121121221211221111111111111111111111111", "positions_angstrom": [[7.109, 5.592, 12.723], [8.247, 5.451, 13.867], [6.219, 2.493, 9.562], [8.991, 2.382, 6.237], [5.299, 9.043, 7.137], [9.316, 6.219, 5.152], [2.068, 0.186, 13.106], [8.808, 1.159, 11.626], [4.609, 7.704, 7.72], [0.491, 4.855, 10.211], [5.212, 2.484, 10.86], [1.997, 0.187, 10.387], [9.418, 9.768, 7.499], [10.322, 0.631, 11.727], [7.214, 5.553, 9.956], [2.691, 7.574, 10.456], [4.06, 5.419, 9.468], [3.86, 3.095, 8.025], [1.38, 1.75, 6.596], [6.755, 5.609, 5.144], [3.092, 5.252, 17.814], [4.853, 7.861, 9.278], [10.026, 8.776, 5.15], [5.055, 3.831, 5.885], [5.462, 3.998, 11.409], [8.488, 1.273, 10.026], [8.08, 2.36, 7.591], [4.111, 6.844, 10.272], [10.078, 3.531, 12.671], [0.735, 6.2, 11.1], [10.437, 7.407, 7.349], [3.322, 4.771, 14.997], [5.292, 5.45, 5.818], [2.692, 6.386, 6.168], [2.827, 1.108, 9.348], [8.342, 5.941, 8.777], [5.131, 6.559, 11.473], [9.744, 5.319, 9.303], [0.071, 2.704, 6.51], [8.96, 0.892, 5.533], [1.78, 4.286, 9.418], [1.22, 10.392, 11.761], [0.189, 3.628, 11.177], [1.099, 7.718, 10.753], [9.948, 10.167, 6.001], [8.339, 5.241, 7.336], [8.464, 3.611, 5.318], [7.398, 1.62, 8.888], [7.828, 0.173, 12.414], [0.994, 8.762, 11.991], [5.566, 1.444, 12.028], [4.161, 2.634, 6.503], [5.199, 0.071, 7.652], [8.218, 5.172, 5.717], [0.951, 0.298, 5.998], [2.693, 2.35, 5.831], [10.4, 7.28, 5.718], [2.547, 5.174, 7.262], [3.906, 0.121, 8.63], [0.085, 8.413, 9.65], [8.208, 7.57, 8.618], [5.4, 6.366, 7.184], [3.919, 6.022, 5.134], [6.625, 0.3, 8.359], [1.715, 1.569, 8.16], [3.671, 2.163, 10.319], [4.995, 1.237, 6.525], [9.597, 8.398, 8.349], [3.162, 4.442, 8.589], [3.12, 7.67, 7.062], [1.366, 6.71, 5.317], [6.294, 5.391, 11.339], [5.226, 6.403, 20.142], [1.694, 9.761, 23.861], [1.695, 6.263, 23.866], [5.15, 9.841, 20.195], [3.773, 4.69, 19.793], [1.692, 2.761, 23.862], [9.086, 7.905, 19.69], [7.855, 2.687, 20.024], [3.89, 0.995, 19.817], [0.054, 0.837, 18.278], [10.41, 2.869, 16.481], [5.553, 4.585, 18.607], [2.454, 0.091, 15.881], [4.099, 4.514, 21.852], [7.557, 1.397, 15.01], [9.349, 4.519, 21.851], [2.845, 8.012, 23.437], [7.949, 9.67, 19.399], [10.478, 8.191, 18.199], [9.352, 8.011, 21.853], [2.623, 0.808, 18.238], [2.842, 1.012, 23.434], [6.62, 1.014, 22.049], [1.228, 2.564, 18.108], [0.259, 9.761, 22.332], [5.51, 6.263, 22.336], [3.991, 8.118, 19.757], [1.358, 9.733, 18.701], [9.346, 1.018, 21.849], [1.374, 4.514, 22.047], [9.385, 9.765, 23.8], [9.383, 2.766, 23.802], [0.49, 4.473, 18.532], [9.387, 6.263, 23.808], [5.829, 8.107, 18.449], [7.986, 3.988, 17.908], [1.305, 6.39, 18.319], [9.285, 4.423, 19.669], [6.624, 4.515, 22.046], [0.58, 2.986, 13.75], [10.397, 9.716, 20.236], [3.249, 8.184, 14.662], [4.095, 1.013, 21.852], [6.946, 6.263, 23.865], [4.136, 9.764, 23.81], [2.75, 2.949, 19.596], [4.082, 1.256, 16.402], [8.091, 1.014, 23.434], [2.65, 9.754, 20.212], [4.136, 6.261, 23.805], [8.095, 8.012, 23.436], [1.379, 8.013, 22.046], [2.842, 4.511, 23.436], [6.943, 2.765, 23.863], [6.626, 8.012, 22.048], [5.506, 2.764, 22.336], [6.945, 9.762, 23.863], [9.122, 0.952, 19.7], [5.413, 3.073, 16.639], [5.507, 9.762, 22.337], [10.394, 2.653, 20.126], [8.2, 7.055, 17.766], [0.256, 2.764, 22.333], [2.68, 2.836, 16.632], [8.093, 4.514, 23.435], [1.37, 1.012, 22.045], [8.463, 2.804, 16.102], [0.258, 6.264, 22.336], [10.417, 6.324, 20.074], [9.537, 7.63, 16.125], [4.101, 8.019, 21.855], [4.133, 2.763, 23.804], [1.958, 9.445, 14.566], [4.77, 1.3, 14.63], [6.377, 0.619, 13.657], [4.326, 4.685, 16.44], [8.749, 2.592, 12.41], [6.542, 6.366, 18.413], [5.301, 1.208, 18.276], [5.082, 8.273, 15.318], [5.244, 2.724, 20.229], [0.26, 8.887, 15.174], [7.952, 4.283, 14.969], [8.473, 6.824, 14.703], [6.748, 9.979, 17.724], [2.603, 8.135, 18.194], [1.489, 3.656, 15.216], [5.533, 6.227, 16.536], [0.45, 6.303, 16.499], [2.661, 6.322, 20.047], [9.595, 5.035, 13.091], [7.85, 6.077, 19.914], [7.754, 1.337, 17.87], [6.47, 2.805, 18.682], [5.178, 9.838, 16.656], [6.018, 9.408, 14.041], [7.913, 9.284, 16.606]]}, "structure_after_r2SCAN": {"cell_angstrom": [10.5, 10.5, 29.0], "elements": "O Si O Si O O O Si Si Si Si O O O O O O O Si O O O O O O O O Si Si O O O Si Si Si Si O O O O O Si O Si Si O O Si O O O Si Si Si O O Si O O O O O O O O O O Si Si O O Si O O O O Hf O Hf O Hf O O O O O O O Hf O O O O Hf O Hf Hf Hf Hf Hf O O O O O O O O Hf Hf O O O O O O O O Hf Hf O O Hf O Hf O O Hf O Hf O Hf O O Hf O Hf O Hf Hf O Hf O O Nb O Nb Nb O Nb O Mg O O O O Nb O Mg O O O O O O Nb O O O", "tags": "1110001101110111100011001101110100101100111100011110000000010000010000011221121111111212211212212211222212111121112221121222222221121121221211221111111111111111111111111", "positions_angstrom": [[7.251, 5.447, 12.509], [8.157, 5.297, 13.822], [6.16, 2.504, 9.5], [8.991, 2.382, 6.237], [5.299, 9.043, 7.137], [9.316, 6.219, 5.152], [1.989, 0.182, 13.056], [8.726, 1.068, 11.624], [4.609, 7.704, 7.72], [0.464, 4.868, 10.213], [5.153, 2.469, 10.789], [1.968, 0.146, 10.347], [9.418, 9.768, 7.499], [10.228, 0.499, 11.645], [7.17, 5.49, 9.859], [2.665, 7.488, 10.498], [4.087, 5.408, 9.453], [3.86, 3.095, 8.025], [1.38, 1.75, 6.596], [6.755, 5.609, 5.144], [2.685, 5.21, 17.664], [4.812, 7.867, 9.288], [10.026, 8.776, 5.15], [5.055, 3.831, 5.885], [5.412, 3.959, 11.382], [8.406, 1.288, 10.048], [8.08, 2.36, 7.591], [4.11, 6.819, 10.274], [10.081, 3.379, 12.637], [0.673, 6.169, 11.186], [10.437, 7.407, 7.349], [3.032, 4.751, 14.835], [5.292, 5.45, 5.818], [2.692, 6.386, 6.168], [2.804, 1.088, 9.326], [8.342, 5.941, 8.777], [5.156, 6.515, 11.458], [9.774, 5.4, 9.28], [0.071, 2.704, 6.51], [8.96, 0.892, 5.533], [1.79, 4.32, 9.47], [1.174, 10.372, 11.703], [-0.024, 3.641, 11.094], [1.074, 7.668, 10.775], [9.948, 10.167, 6.001], [8.339, 5.241, 7.336], [8.464, 3.611, 5.318], [7.367, 1.635, 8.866], [7.74, 0.084, 12.406], [0.985, 8.73, 12.012], [5.503, 1.381, 11.915], [4.161, 2.634, 6.503], [5.199, 0.071, 7.652], [8.218, 5.172, 5.717], [0.951, 0.298, 5.998], [2.693, 2.35, 5.831], [10.4, 7.28, 5.718], [2.547, 5.174, 7.262], [3.906, 0.121, 8.63], [0.087, 8.38, 9.665], [8.208, 7.57, 8.618], [5.4, 6.366, 7.184], [3.919, 6.022, 5.134], [6.625, 0.3, 8.359], [1.715, 1.569, 8.16], [3.604, 2.164, 10.296], [4.995, 1.237, 6.525], [9.597, 8.398, 8.349], [3.162, 4.442, 8.589], [3.12, 7.67, 7.062], [1.366, 6.71, 5.317], [6.282, 5.322, 11.238], [4.742, 6.373, 19.992], [1.156, 9.726, 23.718], [1.157, 6.228, 23.722], [4.651, 9.799, 20.071], [3.321, 4.644, 19.636], [1.154, 2.725, 23.718], [8.61, 7.854, 19.535], [7.35, 2.625, 19.899], [3.408, 0.96, 19.656], [-0.4, 0.838, 18.123], [10.08, 2.858, 16.24], [5.137, 4.549, 18.482], [2.185, -0.035, 15.726], [3.561, 4.478, 21.708], [7.296, 1.276, 14.943], [8.811, 4.484, 21.707], [2.307, 7.976, 23.293], [7.487, 9.626, 19.248], [10.034, 8.144, 18.06], [8.814, 7.976, 21.709], [2.155, 0.769, 18.077], [2.303, 0.976, 23.29], [6.082, 0.978, 21.905], [0.832, 2.527, 17.89], [-0.279, 9.726, 22.188], [4.972, 6.228, 22.192], [3.511, 8.086, 19.615], [0.893, 9.706, 18.551], [8.808, 0.982, 21.706], [0.836, 4.478, 21.904], [8.847, 9.73, 23.656], [8.845, 2.73, 23.658], [0.054, 4.415, 18.397], [8.849, 6.228, 23.664], [5.393, 8.095, 18.312], [7.616, 3.902, 17.792], [0.868, 6.34, 18.2], [8.828, 4.387, 19.514], [6.086, 4.479, 21.902], [0.747, 2.761, 13.481], [9.912, 9.693, 20.082], [2.954, 8.065, 14.523], [3.557, 0.977, 21.708], [6.408, 6.227, 23.721], [3.598, 9.729, 23.666], [2.286, 2.91, 19.429], [3.746, 1.189, 16.182], [7.553, 0.978, 23.29], [2.158, 9.726, 20.066], [3.598, 6.225, 23.661], [7.557, 7.977, 23.292], [0.841, 7.977, 21.902], [2.304, 4.475, 23.292], [6.405, 2.73, 23.719], [6.088, 7.976, 21.904], [4.968, 2.729, 22.192], [6.407, 9.726, 23.719], [8.665, 0.927, 19.554], [5.101, 3.036, 16.524], [4.969, 9.726, 22.193], [9.893, 2.62, 20.005], [7.779, 7.002, 17.632], [-0.282, 2.728, 22.189], [2.364, 2.808, 16.475], [7.555, 4.478, 23.292], [0.832, 0.977, 21.901], [8.113, 2.736, 16.004], [-0.28, 6.229, 22.192], [9.938, 6.285, 19.932], [9.225, 7.618, 15.999], [3.563, 7.983, 21.711], [3.595, 2.727, 23.66], [1.679, 9.328, 14.389], [4.563, 1.242, 14.488], [6.187, 0.514, 13.533], [3.958, 4.622, 16.314], [8.729, 2.464, 12.473], [6.095, 6.358, 18.266], [4.859, 1.145, 18.138], [4.79, 8.205, 15.119], [4.744, 2.689, 20.078], [-0.036, 8.825, 15.029], [7.579, 4.195, 14.87], [8.247, 6.713, 14.593], [6.402, 9.943, 17.532], [2.148, 8.1, 18.068], [1.214, 3.675, 15.021], [5.167, 6.17, 16.409], [0.095, 6.25, 16.368], [2.194, 6.263, 19.91], [9.635, 4.783, 13.384], [7.376, 6.041, 19.78], [7.331, 1.288, 17.737], [6.004, 2.755, 18.536], [4.868, 9.781, 16.452], [5.759, 9.305, 13.854], [7.603, 9.226, 16.461]]}, "run_times": ["melt and quench of 2 cells with the learned potential PET-MAD, 64 runs (169 atoms): 3,470 to 7,090 s each on 4 vCPUs (AMD EPYC, Intel Xeon).", "r²SCAN relaxation, 128 runs (169 atoms): 114 to 1,054 s each on 16 vCPUs (AMD EPYC, Intel Xeon).", "HSE06 single point, 4 runs (169 atoms): 475 to 845 s each on 16 vCPUs (AMD EPYC, Intel Xeon)."]}